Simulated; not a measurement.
{"film": "Cu", "face": "Cu(111)", "precursor": "[CuCl]3", "co_reactants": ["NH3", "H2"], "about": "A calculated cycle of thermal atomic layer deposition (ALD), in growth on one face of the film itself, so it says nothing of nucleation on another material. Its values are calculated, and use a measurement only where they say so. The precursor and the process may never have been tried, and volatility wasn't calculated. * marks an adsorbed species, (g) a gas and (s) a solid. Formulas show which atoms are joined, and no multiple bonds.", "caveat": "In rev-vdW-DF2's tests of this slab with Cl, CO and an adatom, a finer k-mesh than the energies' moved an energy of adsorption by up to 0.02 eV (1.4%), a wider cell (where the site was the same) by 0.03 eV (2.2%), and more held layers by 0.04 eV (3.0%), where the percentages are of those energies' mean size.", "series": ["Thermal ALD on Cu(111) with NH3 and then H2, in which the metal's precursor changes", "Thermal ALD on Cu(111) from [CuCl]3, in which the co-reactant changes", "Thermal ALD from [CuCl]3 and NH3 and then H2, in which the film or its face changes"], "conditions": "[CuCl]3 at 10 Pa for 2 s, then NH3 at 100 Pa for 10 s, then H2 at 100 Pa for 10 s, each followed by 5 s in vacuum. Single CuCl units are in equilibrium with larger molecules, which are taken to land as such units with no barrier.", "method": {"slab": "The slab was cut from the crystal at rev-vdW-DF2's lattice (a = 3.608 Å), and is 6.2 Å thick, with its lowest 50% of atoms held.", "dft": "Plane-wave PAW DFT in our DFT code. Each adsorbed fragment and each step was calculated alone on a slab about 11 to 14 Å wide. Learned potentials proposed poses and paths, and rev-vdW-DF2 gave the structures and the adsorbates' harmonic vibrations. r²SCAN+rVV10, optB88-vdW and RPBE are single points on those. optB88-vdW is close kin to rev-vdW-DF2, so their agreement shows little. RPBE has no dispersion, and can leave a molecule unbound on those structures, which acts as a false barrier to its landing, so its kinetics means little for bulky precursors.", "network": "The steps were listed by rule: the loss of each ligand, the scissions of small fragments, chosen transfers of H and of ligands, and the ways to volatile products. A step outside that list may be faster. A metal complex or silane that any of our cycles doses is taken only in the pose in which it lands, even where a step makes it on the face. Some have a form that is lower by 0.2 to about 2 eV, so such a step can be far too slow.", "rates": "Harmonic transition-state theory, on the adsorbates' own modes less a saddle's lowest, with those under 50 cm⁻¹ raised to that, and ideal gases with their full entropy. There's no tunnelling, and equivalent paths count once. Diffusion and a molecule's landing in its adsorbed state are assumed to have no barrier. An atom joins or leaves a solid, with no barrier, as a bare adatom. On a flat face a lone one usually lies well above the solid, so the last ligand may leave more easily at a real step or island. A metal atom can also do so with one of the face's O, as at a kink, and in a further run with one halogen. Either can give etching, which may or may not be real. Where DFT's layers of a compound film's own elements, or of Al or Zn, gather into islands, atoms also pass straight between those and the solids, which can speed etching as well as growth, though a step's values are a lone adatom's. Other atoms first have to leave theirs.", "simulation": "Our own mean-field rate equations, with 15 sites a nm² and nothing fitted to measurements, ran from the clean face for up to 100 cycles. Residues can go on building up for thousands, so even a growth that isn't marked as still changing may later fall, or stop. By-products never return, one with a metal, Si or B but no C or H leaves no faster than its vapour pressure in that functional allows (where it isn't also a reactant, and the calculated solids and 100 Pa of O2 can make it up; RPBE's is often many powers of ten above the others', and can give false etching), and the face keeps its structure. In a cycle, residues stay on top and block the face, and a solid that their chemical potentials favour is only noted. The precursor was also run by itself, on the steps that all its cycles on this face share, and once more with its metal's carbides, nitrides, oxides and phosphides free to grow and one atomic layer of the film within reach. Any carbon of its own can also become graphite, with no barrier, in a third such run, and in no other. In those three its own O, and its N except on a nitride, are crowded as its other fragments are. No other solid has a surface of its own, so the model can miss the growth of an oxide that ends a real window. The cycles ended sooner only where they repeated exactly, or were very slow to integrate. Any others are marked as still changing if their deposit varied by over 5% plus 0.005 atoms a nm² in the last 30, unless they swing. A swing's mean can depend on the time steps. Bare foreign adatoms that are under 1e-20 a site name no solid, unless the face also holds islands of them, or bare carbon chains.", "crowding": "A fragment's binding weakens as in DFT's layers of it, or of one with the same two or more atoms other than H, and steeply beyond the densest, which a small cell can make too sharp for a large ligand. Any other, and NH3, is raised by the layer's spreading pressure times its van der Waals footprint, and if it's volatile by at most its binding. Any attraction in DFT's layers is left out, unless single atoms gather into islands. A gas with a calculated vapour pressure counts as volatile above 1e-4 Pa, a sharp switch that can itself start or stop the growth. Only this cycle's own layers lend their curves, so another cycle on this face may crowd the same fragment differently. A molecule that may lie on top of the layer takes almost no room, so one that evaporates slowly can pile up past a layer. A metal complex's saddle is raised as its reactants are, and any other by the mean of its two sides. There are no hydrogen bonds between unlike species, so NH3 and H2O are hindered too much. In 5678 of our rev-vdW-DF2 calculations of a fragment or a saddle in a layer of another, made after this rule was chosen, the mean rise was 0.52 eV, and 0.80 eV by this rule, whose mean error was 0.50 eV (77% of the rises' mean size). 40% of those layers were of O, CO, Cl or F, and 75% on pure metals. A full layer can jam, since a step's products need their whole size in it, which can give a false lack of growth. Growth can be very sensitive to those sizes: making one residue 7% smaller cut one cycle's a hundredfold, and giving fragments that differ only in H their own sizes, in place of one, moved some onsets by over 200 K, in several functionals alike. The model also assumes that H crowds only H, that bare metal atoms crowd only each other, that a co-reactant's own O, N, halogen, Si, B, Al or Zn species crowd only each other (but for O beside a halide or oxide precursor), and that all the rest crowd each other. In DFT's layers those groups do crowd each other. The assumption stands in for a real layer's defects and for reactions on top of it, so the groups' amounts can add up to more than a real face holds. One further run has a single group."}, "checks_against_measurements": ["This model missed our pass mark against published processes (70% of each outcome right, and temperatures within 50 K, better than guessing their median and 75% in order). So did an earlier version, whose cases guided its changes. It ran at its own doses, on flat faces, and is fitted to no case, but wasn't built blind to any. Growth counted, self-limited or not, at any temperature that the paper tried, unless one foreign solid stayed favoured. The figures are rev-vdW-DF2's. Its new cases are too few for a pass. Of 6 processes that grew the metal, it grew it in 3, but all of those are just old cases with one more dose. In 6 that grew an oxide or a nitride, it grew no metal, but nothing else either. For 7 precursors, its temperatures of decomposition were a mean 219 K from the published ones (42% of the absolute temperature; +162 K with its sign), or 120 K (23%; +40 K) if their carbon can become graphite, against 85 K for guessing their median. Many of the published ones are only upper bounds, and one is disputed. On the old cases, which are no test of the changes, it grew the metal in 19 of the 24 that did (RPBE in 4, and rev-vdW-DF2 in 2 if every adsorbate crowds every other), and wrongly in 3 of the 11 that didn't. It was off by 78 K (16%; +58 K) in 18 lowest reported temperatures of growth, against 47 K for guessing, and by 267 K (50%; +255 K) in 8 of decomposition, or 126 K (24%; +37 K) with graphite, against 86 K. Temperatures outside 50 to 650 °C count as those ends, and without graphite 9 of the 15 precursors didn't decompose below 650 °C. Most of the processes that grew the metal burn the ligands of Ru, Rh or Ir, and none confirms the model's growth from a chloride, or of a silicide or an aluminide.", "The model also missed our pass mark on published processes for Co, Cu, Ni, Pt, W and four nitrides, with no silicide or aluminide among them. They were listed beforehand, but the model was then changed after runs on closely related cycles, and a few weren't calculated. In rev-vdW-DF2 it grew the metal in 13 of 15 that did (7 if every adsorbate crowds every other, and 4 in RPBE), though two of those were only a Cu precursor's own decomposition. The count stayed at 13 until more of nitrogen's steps were added, which made it 14, but that came after these results had been seen, so the gain is no test. It grew the metal in just 2 of 12 more that had been set aside as poorer tests. It grew a conducting nitride in 2 of 10 that did, and only from 450 °C. Of 28 that gave an oxide, another nitride or nothing, it wrongly grew the conductor in 11 (4 with that crowding), and nothing in 14. With O₂ or O₃ as the only co-reactant, all 12 processes of Co, Cu, Ni and W really gave oxides, but it gave the metal in 7. It was off by a mean 122 K (23% of the absolute temperature; +89 K with its sign) in 11 lowest reported temperatures of growth, most of all on the nitrides, against 79 K for guessing their median. In 11 temperatures of decomposition, many only bounds and none on Cu or Ni, it was off by 264 K (51%; +264 K), or 135 K (26%; +84 K) with graphite, against 66 K. Those figures count as 650 °C the 2 that didn't grow below that, and the 7 that didn't decompose (1 with graphite).", "Against the tabulated enthalpies of 26 whole reactions of 12 precursors (halides, carbonyls and RuO₄), for each molecule of precursor, the mean absolute error was 1.57 eV (47% of the mean size) in rev-vdW-DF2, 1.59 (47%) in r²SCAN+rVV10, 1.94 (57%) in optB88-vdW and 1.76 (52%) in RPBE. Every one was too far uphill in every method, so the methods' spread doesn't show this error. VASP repeated three of them in all but RPBE, and was a further 0.05 to 0.36 eV uphill (2% to 13% of the error). In rev-vdW-DF2, 93 differences between them of over 0.3 eV (5.1 on average) were 15% off, and 95% had the right sign. So rev-vdW-DF2 missed our pass mark (0.5 eV and 15%). For 3 that burn two precursors' ligands, the mean absolute error was 5.53 eV (8.9% of the mean size) in rev-vdW-DF2, 4.46 (7.1%) in r²SCAN+rVV10, 5.67 (9.1%) in optB88-vdW and 4.88 (7.8%) in RPBE. So rev-vdW-DF2 missed our pass mark (the same).", "Against 15 barriers of small molecules on Ru, Rh, Ir and NiAl, derived from measurements (three are those of functionals that match molecular beams, one of them RPBE), the mean absolute error was 0.41 eV (46% of the mean size) in rev-vdW-DF2, 0.50 (55%) in r²SCAN+rVV10, 0.35 (39%) in optB88-vdW and 0.16 (18%) in RPBE. On average rev-vdW-DF2 put the 7 from the gas 0.56 eV (77%) too low, the 5 splittings on the surface 0.29 eV (31%) too low and the 3 recombinations 0.28 eV (22%) too high. In rev-vdW-DF2, 29 differences between them of over 0.2 eV (0.87 on average) were 58% off, and 86% had the right sign. So rev-vdW-DF2 missed our pass mark (0.2 eV and 25%, with differences under 50% off and 85% right in sign). RPBE met it. Trends between faces are barely tested. No measured case had a halogen, a precursor or a large ligand, or was on Mo or a silicide.", "Against 9 binding energies of H, O and small molecules on Ru, Rh and Ir, derived from measurements, the mean absolute error was 0.33 eV (29% of the mean size) in rev-vdW-DF2, 0.49 (43%) in r²SCAN+rVV10, 0.33 (29%) in optB88-vdW and 0.29 (25%) in RPBE. In rev-vdW-DF2, all of them were too strong. RPBE's error is mostly that of NH₃ and two alkanes, which it binds too weakly or not at all. In rev-vdW-DF2, 7 differences between them of over 0.2 eV (0.61 on average) were 25% off, and 100% had the right sign. So rev-vdW-DF2 missed our pass mark (0.2 eV and 25%, with differences under 50% off and 85% right in sign). Trends between faces are barely tested. No measured case had a halogen, a precursor or a large ligand, or was on Mo or a compound."], "this_network": {"fragments": 17, "steps": {"with a saddle": 23, "with an estimated top": 1, "dropped, since a fragment of theirs falls apart by itself": 1}, "layers": 6}, "how_steps_are_given": "Each functional's list is the reaction energy and the barrier (electronic, in eV), and log10 of the rate constant per second at 200, 300 and 400 °C. All are for the bare face, and count from reactants that lie apart, so crowding changes them. A rate is the constant times each reactant's coverage, and a landing's is for one site at its dose's pressure. The bonds and the prefactor are rev-vdW-DF2's, and the prefactor goes with the electronic barrier at 300 °C. The lists of fastest steps rank only scissions, chosen transfers and desorption, and not additions or most other reverse steps, which may be faster.", "cycle": {"simulation": "rev-vdW-DF2's at 275 °C", "outcome": "self-limited growth", "its last cycle's balance for each Cu atom, to two figures, without traces but with side reactions, which an endless supply of gas can make huge": "0.13 [CuCl]3(g) + 0.15 [CuCl]4(g) + 0.5 H2(g) → Cu(s) + HCl(g)", "route": "One closed route along that cycle's net flows, for one unit of Cu. Others run beside it, so its net reaction needn't be the balance. On balance this route takes up no NH3.", "net": {"reaction": "1/4 [CuCl]4(g) + 1/2 H2(g) → Cu(s) + HCl(g)", "electronic energy, and free energy at 200, 300 and 400 °C with each gas at 1 bar, in eV": {"rev-vdW-DF2": [-0.13, -0.24, -0.27, -0.29], "r²SCAN+rVV10": [-0.23, -0.34, -0.36, -0.38], "optB88-vdW": [-0.07, -0.18, -0.2, -0.22], "RPBE": [0.07, -0.04, -0.06, -0.08]}, "agreement": "The functionals agree on the sign at 300 °C, where they differ by up to 0.30 eV, or 135% of its mean size.", "by_other_methods": {"about": "Enthalpy at 298 K, partly from measurement. The gases and the solid's free atoms are in each method, in Gaussians, with rev-vdW-DF2's vibrations. The atoms condense by their elements' measured enthalpies of sublimation (CRC Handbook, 2000), and a compound forms from its elements in rev-vdW-DF2. It has no spin–orbit coupling, whose lowering of a heavy atom would put deposition further downhill. No rate or simulation uses it. Against the tabulated enthalpies of 12 reductions of gaseous halides and oxides by H₂, the mean absolute error was 0.46 eV (20% of the mean size) in ωB97M-V, 0.55 (23%) in ωB97M(2) and 0.35 (15%) in CCSD(T). So ωB97M-V missed our pass mark (0.5 eV and 15%). On the 26 reactions by which the slabs' methods were checked, the mean absolute error was 0.72 eV (21% of the mean size) in ωB97M-V, 0.85 (25%) in ωB97M(2) and 0.32 (9.4%) in CCSD(T). On the 3 that burn ligands, the mean absolute error was 1.68 eV (2.7% of the mean size) in ωB97M-V, 1.68 (2.7%) in ωB97M(2) and 0.32 (2.1%) in CCSD(T) (on the 1 that gave a value). No scored case had Rh or Ir.", "enthalpy_at_25_°C_eV": {"CCSD(T)": 0.22, "ωB97M-V": 0.03, "ωB97M(2)": 0.22}}}, "doses": [{"dose": "[CuCl]3", "sum": "1/4 [CuCl]4(g) → Cu(s) + Cl*", "steps": [{"step": "[CuCl]4(g) → 4 CuCl*", "times": "1/4", "rev-vdW-DF2": [-1.95, 0.0, 3.5, 3.3, 3.1], "r²SCAN+rVV10": [-2.77, 0.0, 3.6, 3.4, 3.2], "optB88-vdW": [-2.06, 0.0, 3.5, 3.4, 3.1], "RPBE": [0.03, 0.03, -1.7, -1.7, -1.8]}, {"step": "CuCl* → Cu* + Cl*", "rev-vdW-DF2": [0.05, 0.18, 10.5, 10.8, 11.1], "r²SCAN+rVV10": [0.04, 0.18, 10.4, 10.8, 11.0], "optB88-vdW": [0.07, 0.19, 10.4, 10.8, 11.0], "RPBE": [0.14, 0.25, 9.7, 10.2, 10.5], "bonds_at_the_saddle": "Cu–Cl 3.08 Å", "log10_prefactor": 12.4}, {"step": "Cu* → Cu(s)", "reaction_energy_eV": {"rev-vdW-DF2": -0.81, "r²SCAN+rVV10": -0.97, "optB88-vdW": -0.76, "RPBE": -0.7}}]}, {"dose": "H2", "sum": "1/2 H2(g) + Cl* → HCl(g)", "steps": [{"step": "H2(g) → H2*", "times": "1/2", "rev-vdW-DF2": [-0.04, 0.0, 5.8, 5.7, 5.7], "r²SCAN+rVV10": [-0.05, 0.0, 5.8, 5.7, 5.7], "optB88-vdW": [-0.05, 0.0, 5.8, 5.7, 5.7], "RPBE": [0.02, 0.02, 5.8, 5.7, 5.7]}, {"step": "H2* → 2 H*", "times": "1/2", "rev-vdW-DF2": [-0.37, 0.55, 4.8, 5.6, 6.2], "r²SCAN+rVV10": [-0.67, 0.33, 7.1, 7.5, 7.7], "optB88-vdW": [-0.27, 0.67, 3.5, 4.6, 5.3], "RPBE": [-0.19, 0.75, 2.7, 3.9, 4.7], "bonds_at_the_saddle": "H–H 1.00 Å", "log10_prefactor": 10.4}, {"step": "Cl* + H* → HCl*", "rev-vdW-DF2": [1.12, 1.33, 0.5, 2.9, 4.6], "r²SCAN+rVV10": [1.51, 1.6, -2.3, 0.6, 2.6], "optB88-vdW": [1.08, 1.33, 0.6, 3.0, 4.6], "RPBE": [0.76, 1.2, 2.0, 4.1, 5.7], "bonds_at_the_saddle": "Cl–H 1.61 Å", "log10_prefactor": 14.7}, {"step": "HCl* → HCl(g)", "rev-vdW-DF2": [0.19, 0.19, 11.7, 11.9, 12.0], "r²SCAN+rVV10": [0.25, 0.25, 11.0, 11.4, 11.6], "optB88-vdW": [0.22, 0.22, 11.3, 11.6, 11.8], "RPBE": [-0.05, 0.0, 13.0, 13.1, 13.1], "log10_prefactor": 13.5}]}]}, "competing_reactions": {"fastest_steps_of_each_reactant_and_ligand": {"CuCl*": [{"step": "CuCl* → Cu* + Cl*", "values": "as above"}, {"step": "CuCl* + H* → Cu* + HCl*", "note": "Its top isn't a converged saddle, but is held where a learned potential's was.", "rev-vdW-DF2": [1.18, 1.18, 1.7, 4.0, 5.6], "r²SCAN+rVV10": [1.54, 1.54, -1.8, 1.1, 3.2], "optB88-vdW": [1.15, 1.16, 2.0, 4.2, 5.8], "RPBE": [0.9, 1.0, 3.7, 5.6, 7.0], "log10_prefactor": 14.4}, {"step": "CuCl* → CuCl(g)", "rev-vdW-DF2": [2.44, 2.44, -9.7, -5.3, -2.2], "r²SCAN+rVV10": [2.93, 2.93, -14.9, -9.6, -5.9], "optB88-vdW": [2.47, 2.47, -9.9, -5.5, -2.4], "RPBE": [1.69, 1.69, -1.7, 1.3, 3.4], "log10_prefactor": 16.2}], "NH3*": [{"step": "NH3* → NH3(g)", "rev-vdW-DF2": [0.68, 0.68, 8.7, 9.7, 10.4], "r²SCAN+rVV10": [0.82, 0.82, 7.1, 8.4, 9.3], "optB88-vdW": [0.68, 0.68, 8.6, 9.6, 10.3], "RPBE": [0.22, 0.22, 13.0, 13.1, 13.1], "log10_prefactor": 15.6}, {"step": "NH3* + N* → NH2* + NH*", "rev-vdW-DF2": [-0.7, 0.43, 8.9, 9.4, 9.7], "r²SCAN+rVV10": [-0.82, 0.46, 8.5, 9.1, 9.5], "optB88-vdW": [-0.7, 0.44, 8.8, 9.3, 9.7], "RPBE": [-0.56, 0.49, 8.2, 8.8, 9.3], "bonds_at_the_saddle": "N–H 1.20 Å, N–H 1.45 Å", "log10_prefactor": 13.2}, {"step": "NH3* + NH* → 2 NH2*", "rev-vdW-DF2": [0.13, 0.75, 5.5, 6.6, 7.4], "r²SCAN+rVV10": [0.07, 0.78, 5.3, 6.4, 7.3], "optB88-vdW": [0.12, 0.77, 5.4, 6.5, 7.3], "RPBE": [0.19, 0.79, 5.1, 6.3, 7.1], "bonds_at_the_saddle": "N–H 1.21 Å, N–H 1.40 Å", "log10_prefactor": 13.3}, {"step": "NH3* → NH2* + H*", "rev-vdW-DF2": [0.54, 1.65, -2.7, -0.1, 1.8], "r²SCAN+rVV10": [0.36, 1.64, -2.7, 0.0, 1.9], "optB88-vdW": [0.57, 1.69, -3.2, -0.4, 1.5], "RPBE": [0.71, 1.77, -4.1, -1.2, 0.9], "bonds_at_the_saddle": "N–H 1.67 Å", "log10_prefactor": 14.4}], "H2*": [{"step": "H2* → H2(g)", "rev-vdW-DF2": [0.04, 0.04, 11.2, 11.1, 11.0], "r²SCAN+rVV10": [0.05, 0.05, 11.1, 11.1, 11.0], "optB88-vdW": [0.05, 0.05, 11.1, 11.0, 11.0], "RPBE": [-0.02, 0.0, 11.9, 11.6, 11.5], "log10_prefactor": 11.4}, {"step": "H2* → 2 H*", "values": "as above"}, {"step": "H2* + Cl* → HCl* + H*", "rev-vdW-DF2": [0.75, 1.03, -0.1, 1.6, 2.8], "r²SCAN+rVV10": [0.83, 1.03, 0.0, 1.7, 2.9], "optB88-vdW": [0.81, 1.11, -0.9, 1.0, 2.2], "RPBE": [0.57, 1.09, -0.7, 1.1, 2.3], "bonds_at_the_saddle": "H–H 1.08 Å, H–Cl 1.59 Å", "log10_prefactor": 10.7}]}, "the_precursor_alone": {"about": "One dose and purge of the precursor on the clean face at 400 °C, in rev-vdW-DF2's simulation.", "gases_given_off_less_taken_up_per_nm2": {"[CuCl]3(g)": -1.6, "[CuCl]4(g)": -0.59, "CuCl(g)": -0.21}, "left_on_each_nm2": {"Cl*": 7.4}, "one_of_its_routes": "[CuCl]3(g) → 3 Cu(s) + 3 Cl*", "steps": [{"step": "[CuCl]3(g) → 3 CuCl*", "rev-vdW-DF2": [-1.77, 0.0, 2.9, 3.3, 3.4], "r²SCAN+rVV10": [-2.42, 0.0, 2.6, 3.0, 3.3], "optB88-vdW": [-1.87, 0.0, 2.8, 3.2, 3.4], "RPBE": [-0.22, 0.0, 2.0, 2.0, 2.0]}, {"step": "CuCl* → Cu* + Cl*", "times": "3", "values": "as above"}, {"step": "Cu* → Cu(s)", "times": "3", "values": "as above"}]}, "by_thermodynamics": {"about": "Each reactant's most favourable overall reaction by itself or with the film, whatever its rate, among the calculated solids and this network's gases, by rev-vdW-DF2's free energy at 300 °C.", "[CuCl]3": {"reaction": "[CuCl]4(g) → 4 CuCl(s)", "electronic energy, and free energy at 200, 300 and 400 °C with each gas at 1 bar, in eV": {"rev-vdW-DF2": [-1.08, -0.29, -0.14, 0.01], "r²SCAN+rVV10": [-1.72, -0.92, -0.77, -0.62], "optB88-vdW": [-1.43, -0.63, -0.48, -0.33], "RPBE": [1.23, 2.03, 2.17, 2.32]}, "agreement": "The functionals disagree on the sign at 300 °C, where they differ by up to 2.94 eV, or 330% of its mean size."}, "NH3": {"reaction": "NH3(g) → 3/2 H2(g) + 1/2 N2(g)", "electronic energy, and free energy at 200, 300 and 400 °C with each gas at 1 bar, in eV": {"rev-vdW-DF2": [0.84, -0.01, -0.12, -0.24], "r²SCAN+rVV10": [0.99, 0.14, 0.03, -0.09], "optB88-vdW": [0.77, -0.08, -0.19, -0.31], "RPBE": [0.8, -0.05, -0.16, -0.28]}, "agreement": "The functionals disagree on the sign at 300 °C, where they differ by up to 0.22 eV, or 176% of its mean size."}, "H2": "none"}, "decomposition_in_the_gas": {"method": "Single points in Gaussian bases in our DFT code, on PBE0-D3(BJ) structures, for the single steps that a search with the learned potential OrbMol-v2 found likeliest. Saddles have transition-state theory's rates, and bonds that break without one a ceiling, from rejoining at every collision. The rates are for 10 Pa of the vapour in 100 Pa of N2, and are forward ones alone, so less is lost where the products rejoin. Surfaces, chains and routes of several steps aren't counted, and can be far faster. Against 5 measured rates of silanes' and aluminium alkyls' eliminations at high pressure, the rates were off by a mean factor of 18.1 in ωB97M-V, 19.8 in PBE0-D3(BJ) and 86.0 in r²SCAN-D4. As free-energy barriers, in ωB97M-V, 8 differences between them of over 0.2 eV (0.68 on average) were 29% off, and 100% had the right sign. So ωB97M-V missed our pass mark (tenfold, with differences under 50% off and 85% right in sign). No transition metal's rate was checked, nor the slowing at low pressure. These rates aren't in the simulation.", "[CuCl]3": {"fastest_at_400_°C": "CuCl → Cu + Cl", "doubts": ["These are the rates of the route through single CuCl alone, and neither the vapour's rate nor a ceiling on it: at 300 °C it's mostly oligomers, which may decompose far faster by themselves."], "log10 of the calculated channels' forward rate per second at 200, 300 and 400 °C": {"ωB97M-V": [-45.8, -35.2, -27.9], "PBE0-D3(BJ)": [-34.2, -27.0], "r²SCAN-D4": [-48.6, -37.5, -29.8], "ωB97M(2)": [-47.5, -36.6, -29.0]}, "notes_on_the_results": {"doubts": ["The splitting of Cu2Cl2 or Cu3Cl3 or Cu4Cl4 isn't counted as decomposition. In ωB97M-V, under 0.1% of the formula units in 10 Pa are single CuCl at 100 °C, and under 0.1% at 400 °C. The total lacks their reactions with each other, and the oligomers' own channels."]}}, "NH3": {"fastest_at_400_°C": "NH3 → NH2 + H", "log10 of a ceiling on the calculated channels' forward rate per second at 200, 300 and 400 °C": {"ωB97M-V": [-38.2, -29.6, -23.6], "PBE0-D3(BJ)": [-36.8, -28.6, -22.7], "r²SCAN-D4": [-36.3, -28.1, -22.3], "ωB97M(2)": [-38.4, -29.8, -23.8], "CCSD(T)": [-37.9, -29.4, -23.5]}}, "H2": {"fastest_at_400_°C": "H2 → 2 H", "log10 of a ceiling on the calculated channels' forward rate per second at 200, 300 and 400 °C": {"ωB97M-V": [-39.8, -31.6, -25.8], "PBE0-D3(BJ)": [-38.0, -30.1, -24.5], "r²SCAN-D4": [-39.4, -31.3, -25.6], "ωB97M(2)": [-39.8, -31.6, -25.8], "CCSD(T)": [-40.2, -31.9, -26.1]}}}}, "simulated_growth": {"about": "Simulated every 25 °C. Growth is the metal's atoms a nm² in the last cycle, and counts from 0.15. It's unlimited, as in chemical vapour deposition, if it's over 30 or if a dose of the precursor by itself still deposits over a quarter as much after 200 to 1,900 s of it, on the shared steps, which lack any traps or routes that this cycle's add. That deposit may then still be changing, by tenfold or more. What one reactant deposits otherwise is named at about that share, and etching is a net loss of the metal. Such rates assume an endless supply of gas. Self-limited growth needn't be saturated, since the cycle may clear the residues that stop a reactant by itself. A window is where growth is self-limited, the metal's share of the deposit is within 9 at.% of the film's, the precursor doesn't go on depositing with its residues, and no foreign solid is named. One is named only if it's favoured at the end of every dose (in unlimited growth, of the precursor's), among the elements and the incomplete set of compounds, nearly all binary, that were calculated. The face also has to hold over one atom a nm² of each of its foreign elements, even if only in whole ligands, so a solid may be favoured within a window too. Of several, the one that gains most for each of its atoms is named, though another may be more stable. All four functionals put every checked deposition from a halide, a carbonyl or RuO4 too far uphill, by about half of its enthalpy's mean size, so a lack of growth, or etching, may be false even where they agree.", "doubt": "For this halide the functionals may err downhill. rev-vdW-DF2's enthalpy of 1/4 [CuCl]4(g) → Cu(s) + 1/2 Cl2(g) at 25 °C is 0.72 eV, 28% under ωB97M-V's 1.00 (which uses the metal's measured sublimation), and optB88-vdW's is near it. So their growth, above all by the precursor alone, may be false or begin too cold. In rev-vdW-DF2 CuCl's dose is over 10,000 times its vapour pressure at 50 °C, so it would probably just condense there. The model doesn't let it, so any growth there may be false.", "rev-vdW-DF2": {"°C": [100, 150, 200, 250, 300, 350, 400], "Cu in a cycle": [0.029, 0.44, 1.6, 4.9, 7.2, 7.3, 7.4], "Cu from the precursor alone": [0, 0, 0, 0, 0, 0, 0.013], "at_125_°C_where_the_cycles_give_no_growth": {"left_on_each_nm2": {"Cl*": 7.0}, "most_limiting_step": "Cl* + H* → HCl*, in the dose and purge of H2. Its barrier on the bare face is 1.33 eV. Made ten times faster both ways, it raises the growth a few cycles later from 0.14 to 0.55, the most of 4 tried that pile up no residue. Over the last 20 of 200 more cycles the mean growth is 0.55 with that haste, and 0.14 without."}}, "r²SCAN+rVV10": {"°C": [100, 150, 200, 250, 300, 350, 400], "Cu in a cycle": [0, 0.1, 0.73, 1.9, 3.8, 7.0, 7.5], "Cu from the precursor alone": [0, 0, 0, 0, 0, 0, 0], "at_150_°C_where_the_cycles_give_no_growth": {"left_on_each_nm2": {"Cl*": 7.3}, "most_limiting_step": "Cl* + H* → HCl*, in the dose and purge of H2. Its barrier on the bare face is 1.60 eV. Made ten times faster both ways, it raises the growth a few cycles later from 0.1 to 0.48, the most of 4 tried that pile up no residue. Over the last 20 of 200 more cycles the mean growth is 0.48 with that haste, and 0.1 without."}}, "optB88-vdW": {"°C": [100, 150, 200, 250, 300, 350, 400], "Cu in a cycle": [0.0095, 0.18, 0.96, 3.1, 7.1, 7.4, 7.6], "Cu from the precursor alone": [0, 0, 0, 0, 0, 0, 0], "at_125_°C_where_the_cycles_give_no_growth": {"left_on_each_nm2": {"Cl*": 7.3}, "most_limiting_step": "Cl* + H* → HCl*, in the dose and purge of H2. Its barrier on the bare face is 1.33 eV. Made ten times faster both ways, it raises the growth a few cycles later from 0.044 to 0.21, the most of 4 tried that pile up no residue. Over the last 20 of 200 more cycles the mean growth is 0.21 with that haste, and 0.044 without."}}, "RPBE": {"outcomes": {"50 to 200 °C": "no growth of Cu", "225 to 350 °C": "self-limited growth", "375 to 650 °C": "no growth of Cu"}, "°C": [100, 150, 200, 250, 300, 350, 400], "Cu in a cycle": [0, 0.015, 0.12, 0.61, 2.2, 0.23, 0], "Cu from the precursor alone": [0, 0, 0, -0.013, 0, 0, 0], "at_200_°C_where_the_cycles_give_no_growth": {"left_on_each_nm2": {"Cl*": 4.6}, "most_limiting_step": "H2* → 2 H*, in the dose and purge of H2. Its barrier on the bare face is 0.75 eV. Made ten times faster both ways, it raises the growth a few cycles later from 0.12 to 0.5, the most of 4 tried that pile up no residue. Over the last 20 of 200 more cycles the mean growth is 0.5 with that haste, and 0.12 without."}}, "rev-vdW-DF2, if every adsorbate crowds every other": {"50 to 175 °C": "no growth of Cu", "200 to 575 °C": "self-limited growth", "600 to 650 °C": "unlimited growth"}, "rev-vdW-DF2, if a metal atom can join or leave the film with one halogen, as at a kink": {"50 to 125 °C": "no growth of Cu", "150 to 575 °C": "self-limited growth", "600 to 650 °C": "unlimited growth"}}, "one_simulated_cycle": {"about": "Cycle 3 of rev-vdW-DF2's simulation at 275 °C, on each nm². Only the largest amounts are given.", "doses": [{"dose": "[CuCl]3", "gases_given_off_less_taken_up": {"[CuCl]4(g)": -1.0, "[CuCl]3(g)": -0.91}, "left_after_its_purge": {"Cl*": 7.2}}, {"dose": "NH3", "gases_given_off_less_taken_up": {"HCl(g)": 0.11, "NH3(g)": -0.057}, "left_after_its_purge": {"Cl*": 7.1, "NH*": 0.056}}, {"dose": "H2", "gases_given_off_less_taken_up": {"HCl(g)": 6.8, "H2(g)": -3.4, "NH3(g)": 0.057}, "left_after_its_purge": {"Cl*": 0.35}}]}, "simulated_window_up_to_400_°C": {"rev-vdW-DF2": "150 to 400 °C", "r²SCAN+rVV10": "175 to 400 °C", "optB88-vdW": "150 to 400 °C", "RPBE": "225 to 350 °C", "agreement": "All have one, and share 225 to 350 °C.", "rev-vdW-DF2, if every adsorbate crowds every other": "200 to 400 °C", "rev-vdW-DF2, if a metal atom can join or leave the film with one halogen, as at a kink": "150 to 400 °C"}}